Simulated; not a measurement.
{"formula": "CaGe2", "space_group": "R-3m", "property": "optical response and colour of a metal", "method": {"name": "r²SCAN", "program": "dft", "known_error": "In our tests on 21 metals, its reflectance near 633 nm missed the measured one by 4 percentage points in the median, but by 19 to 28 in copper, TiN and AuAl₂, and in an earlier test by 38 in VN."}, "notes": ["The spectrum is that of independent particles, without local fields or spin–orbit coupling. The free electrons' damping isn't calculated, but taken as 0.1 eV. The transitions between bands are smeared by 0.1 eV, and their lifetimes, which would smooth peaks and dips, are left out.", "A reflectance is a flat surface's at normal incidence, and the colour is that of its mirror reflection in daylight. They and ε are means over polarisations. The film is free-standing and has that mean ε, and the sunlight is AM1.5G. The sphere is far smaller than the wavelength, and a value for a range is a mean over photon energy."], "caution": "Some of these results are doubtful; see the notes after them.", "structure": {"cell": {"a": 3.999, "c": 30.387}, "sites": [["Ca", "6c", 0, 0, 0.0808], ["Ge", "6c", 0, 0, 0.1847], ["Ge", "6c", 0, 0, 0.3502]], "relaxed_in": "r²SCAN", "starting_structure": "a calculated one from the Materials Project"}, "values": {"unscreened_plasma_energy_of_free_electrons_eV": null, "polarisation_of_plasmon_and_onset": "none, as they are those of the mean ε", "lowest_plasmon_eV": null, "interband_onset_eV": null, "reflectance_percent": {"450 nm": 53, "550 nm": 48, "633 nm": 45, "650 nm": 45}, "permittivity_at_633_nm": {"ε1": 20, "ε2": 13}, "interband_ε2": {"0.5 eV": 0.71, "0.75 eV": 2.0, "1 eV": 3.5, "1.25 eV": 4.9, "1.5 eV": 8.0, "2 eV": 13, "3 eV": 22, "5 eV": 7.8}, "colour_CIELAB": {"L*": 75, "a*": -2, "b*": -5, "C*": 5}, "sunlight_absorbed_by_an_opaque_piece_percent": 56, "daylight_through_a_10_nm_film_percent": 21, "width_of_hyperbolic_range_eV": 0.0, "absorption_of_a_small_sphere_in_water_um2_per_um3": {"400 to 700 nm": 7.5, "700 to 1350 nm": 1.6}, "mean_interband_ε2_from_800_to_2500_nm": 3.9}, "ground_state": {"method": "r²SCAN", "program": "dft", "energy_above_hull_meV_per_atom": 0, "magnetic_order": "none"}, "notes_on_the_results": {"notes": ["In this method it is a semimetal, whose few free carriers depend on how the Fermi level is smeared. Their plasma energy comes out about 1.5 eV (1.5 across c and 1.4 along c), which is too rough to count as a value, and the plasmon gets none either.", "Up to 8 eV, the mean ε₂ of the transitions between bands has a local peak of 26 at 2.6 eV. It is already over 1 at 0.3 eV, the lowest energy that is looked at, so no onset is given.", "At 633 nm, depending on the polarisation, it reflects 46% across c and 43% along c, a contrast of 3 points.", "The absorption of a small sphere of it in water has no strong, clear peak between 0.5 and 5 eV, but rises to 63 μm² per μm³ by 5 eV. The sphere's plasmon needs ε₁ near −3.5 and a small ε₂.", "From 3.48 eV to 4.56 eV, ε₁ is negative for one polarisation and positive for another, and that is the widest of several such stretches. But to count as hyperbolic it has to be larger in size than ε₂ in both, and no such range is 0.05 eV wide. Within that stretch it comes nearest at 4.25 eV, where ε is −7.8 + 14i across c and 7.3 + 13i along c."]}, "run_times": {"this_property": ["r²SCAN single point with independent-particle optics (6 atoms, 512 k-points, 50 empty bands): 7.9 min on 4 vCPUs (AMD EPYC)."]}}